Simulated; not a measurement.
{"formula": "Na6CdSn2", "space_group": "C2/m", "property": "band gap", "method": {"name": "HSE06, without phonons or spin–orbit coupling, but for the values that name the coupling", "program": "dft", "known_error": "In our tests HSE06 closed several narrow gaps, of up to 0.3 eV, and an optical one of 0.75 eV. A zero can also be false where the real crystal has a lower symmetry."}, "caution": "The crystal's structure or ground state is in some doubt; see the notes after the results.", "values": {"band_gap_eV": 0.0, "band_gap_with_spin_orbit_eV": 0.0}, "structure": {"cell": {"a": 10.277, "b": 5.465, "c": 9.406, "beta": 97.07}, "sites": [["Na", "4i", 0.1721, 0, 0.595], ["Na", "4i", 0.2975, 0, 0.9329], ["Na", "4i", 0.4779, 0, 0.2785], ["Cd", "2a", 0, 0, 0], ["Sn", "4i", 0.1579, 0, 0.2569]], "relaxed_in": "r²SCAN", "starting_structure": "a calculated one from the Open Quantum Materials Database"}, "ground_state": {"method": "r²SCAN", "program": "dft", "energy_above_hull_meV_per_atom": 2, "band_gap_eV": 0.0, "band_gap_with_spin_orbit_eV": 0.0, "magnetic_order": "none"}, "notes_on_the_results": {"notes": ["The bands touch, cross or nearly do, so any gap is under 0.05 eV.", "The band edges aren't followed once the gap has closed, so how far the bands overlap or have crossed is unknown.", "When HSE06 is made self-consistent with spin–orbit coupling, any gap is still under 0.05 eV.", "The remaining notes are on the crystal's structure and ground state.", "The ground state's bands, in r²SCAN, touch or overlap only slightly, and that functional can close a real gap."]}, "run_times": {"this_property": ["HSE06 single point with band energies (9 atoms, 64 k-points, bands at 9 k-points): 62 s on 16 vCPUs (Intel Xeon).", "HSE06+SOC single point with band energies (9 atoms, 64 k-points, bands at 2 k-points): 1.9 min on 32 vCPUs (Intel Xeon).", "Together these used 77 vCPU-minutes."]}}